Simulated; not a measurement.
{"material": "amorphous Al₀.₉Si₀.₁O₀.₉₄N₀.₄ on 4H-SiC", "family": "amorphous insulators on GaN and silicon carbide", "design": {"channel": "4H-SiC", "host": "Al", "guest": "Si", "share": 0.1, "nitrogen": 0.3}, "what": "one periodic stack of amorphous Al₀.₉Si₀.₁O₀.₉₄N₀.₄ and 4H-SiC(0001), with two interfaces", "formula": "Al46C120H24N24O55Si125", "method": "Quenched from the melt with the learned potential PET-MAD, and partly relaxed in r²SCAN with the channel's inner planes held. The barriers use this stack's line-up, HSE06 edges for the channel, and dielectric-dependent PBE0 edges for the vibrating glass. The channel is two mirrored halves, whose backs are capped with hydrogen and face each other across a gap.", "check_against_measurements": {"summary": "Barriers for holes were compared with 18 photoemission values from three groups, mostly of simple oxides on GaN. A change of insulator within one group's values was 0.63 eV off, against 1.03 eV for predicting no change, but among the metal oxides alone it was hardly better than predicting no change. Barriers for electrons failed the same check (1.6 eV off, no better than no change), and oxynitrides, the interface's own dipole and the other properties are unchecked.", "properties": {"barrier for holes": {"bar": "missed, with an error in a change of 0.63 eV, where 0.5 was allowed and predicting no change gives 1.03", "least_change_taken_as_resolved": "0.65 eV"}}, "failed": {"barrier for electrons": "an error in a change of 1.63 eV, against a bar of 0.50 and 1.60 for predicting no change"}}, "known_limit": "Against 12 measured cases on GaN and SiC, ten of this method's conduction edges were within about 0.8 eV, as often high as low. MgO's was about 3 eV too low, and that of an oxide of Al and Ti 1.5 eV too high. So a change in the barrier for electrons between insulators was no better than predicting none.", "caveats": ["By our own rule, a cell is partly crystallised if its cations' strongest Bragg peak is over half a perfect crystal's. Glassy ones have 0.15 to 0.4 of it, and some lie between.", "The hybrid's gaps of these glasses can miss those of real films by about 2 eV either way. Silica's is 9.9 eV against a measured 8.9 (Afanas'ev and Stesmans, 2000), and MgO's barriers on GaN are 2.3 eV for holes and 0.1 for electrons, against a measured 1.2 and 2.8 (Supardan and colleagues, 2019)."], "against_photoemission": "This very pair wasn't compared. In the check's Al₂O₃ on 4H-SiC, the insulator's conduction edge over the channel's valence edge is 0.82 eV below one group's measured value, and the barrier for holes is 0.71 eV above one group's measured value. Nitrogen moves the valence edge, and this design may miss by another amount.", "quench_ps": 13.8, "partly_crystallised": false, "strongest_bragg_peak_of_the_cations": 0.196, "barriers_ev": {"electrons": 0.39, "holes": 2.08}, "r2scan_gap_at_one_k_point_ev": 1.961, "largest_force_left_ev_angstrom": 0.131, "structure_from_learned_potential": {"lattice_angstrom": [[9.228, 5.328, 0.0], [-9.228, 5.328, 0.0], [0.0, 0.0, 44.795]], "sites_fractional": [["Si", 0.003, 0.5028, 0.6117], ["Si", 0.1666, 0.8325, 0.6093], ["Si", 0.0009, 0.001, 0.6135], ["Si", 0.1644, 0.3302, 0.6117], ["Si", 0.3367, 0.6654, 0.6126], ["Si", 0.3308, 0.1658, 0.6126], ["Si", 0.5003, 0.4949, 0.6142], ["Si", 0.6699, 0.8391, 0.612], ["Si", 0.495, 0.9976, 0.6104], ["Si", 0.6645, 0.3303, 0.6123], ["Si", 0.8375, 0.6654, 0.6114], ["Si", 0.8312, 0.1676, 0.6105], ["C", 0.1708, 0.6677, 0.5974], ["C", 0.3301, 0.0007, 0.5969], ["C", 0.165, 0.1661, 0.5981], ["C", 0.3337, 0.4968, 0.5991], ["C", 0.5017, 0.8315, 0.5976], ["C", 0.4984, 0.3316, 0.5981], ["C", 0.6679, 0.6674, 0.6004], ["C", 0.8361, 0.0012, 0.5979], ["C", 0.6645, 0.1647, 0.5968], ["C", 0.8345, 0.4991, 0.5975], ["C", 0.0001, 0.8348, 0.5976], ["C", 0.0016, 0.3353, 0.5981], ["Si", 0.1677, 0.6669, 0.5553], ["Si", 0.3328, 0.0006, 0.5551], ["Si", 0.1663, 0.1665, 0.5558], ["Si", 0.3334, 0.499, 0.5562], ["Si", 0.5005, 0.8329, 0.5556], ["Si", 0.4994, 0.3329, 0.5561], ["Si", 0.6666, 0.6665, 0.5564], ["Si", 0.8337, 0.9999, 0.5556], ["Si", 0.6661, 0.1665, 0.5554], ["Si", 0.8334, 0.4997, 0.5556], ["Si", 0.9999, 0.834, 0.5554], ["Si", 0.0005, 0.334, 0.5555], ["C", 0.1667, 0.5, 0.5416], ["C", 0.3333, 0.8333, 0.5416], ["C", 0.1667, 1.0, 0.5416], ["C", 0.3333, 0.3333, 0.5416], ["C", 0.5, 0.6667, 0.5416], ["C", 0.5, 0.1667, 0.5416], ["C", 0.6667, 0.5, 0.5416], ["C", 0.8333, 0.8333, 0.5416], ["C", 0.6667, 1.0, 0.5416], ["C", 0.8333, 0.3333, 0.5416], ["C", 0.0, 0.6667, 0.5416], ["C", 0.0, 0.1667, 0.5416], ["Si", 0.1667, 0.5, 0.4994], ["Si", 0.3333, 0.8333, 0.4994], ["Si", 0.1667, 1.0, 0.4994], ["Si", 0.3333, 0.3333, 0.4994], ["Si", 0.5, 0.6667, 0.4994], ["Si", 0.5, 0.1667, 0.4994], ["Si", 0.6667, 0.5, 0.4994], ["Si", 0.8333, 0.8333, 0.4994], ["Si", 0.6667, 1.0, 0.4994], ["Si", 0.8333, 0.3333, 0.4994], ["Si", 0.0, 0.6667, 0.4994], ["Si", 0.0, 0.1667, 0.4994], ["C", 0.1667, 0.6667, 0.4853], ["C", 0.3333, 0.0, 0.4853], ["C", 0.1667, 0.1667, 0.4853], ["C", 0.3333, 0.5, 0.4853], ["C", 0.5, 0.8333, 0.4853], ["C", 0.5, 0.3333, 0.4853], ["C", 0.6667, 0.6667, 0.4853], ["C", 0.8333, 0.0, 0.4853], ["C", 0.6667, 0.1667, 0.4853], ["C", 0.8333, 0.5, 0.4853], ["C", 0.0, 0.8333, 0.4853], ["C", 0.0, 0.3333, 0.4853], ["Si", 0.1667, 0.6667, 0.4431], ["Si", 0.3333, 0.0, 0.4431], ["Si", 0.1667, 0.1667, 0.4431], ["Si", 0.3333, 0.5, 0.4431], ["Si", 0.5, 0.8333, 0.4431], ["Si", 0.5, 0.3333, 0.4431], ["Si", 0.6667, 0.6667, 0.4431], ["Si", 0.8333, 0.0, 0.4431], ["Si", 0.6667, 0.1667, 0.4431], ["Si", 0.8333, 0.5, 0.4431], ["Si", 0.0, 0.8333, 0.4431], ["Si", 0.0, 0.3333, 0.4431], ["C", 1.0, 0.5, 0.4292], ["C", 0.1667, 0.8333, 0.4292], ["C", 0.0, 0.0, 0.4292], ["C", 0.1667, 0.3333, 0.4292], ["C", 0.3333, 0.6667, 0.4292], ["C", 0.3333, 0.1667, 0.4292], ["C", 0.5, 0.5, 0.4292], ["C", 0.6667, 0.8333, 0.4292], ["C", 0.5, 1.0, 0.4292], ["C", 0.6667, 0.3333, 0.4292], ["C", 0.8333, 0.6667, 0.4292], ["C", 0.8333, 0.1667, 0.4292], ["Si", 1.0, 0.5, 0.3869], ["Si", 0.1667, 0.8333, 0.3869], ["Si", 0.0, 0.0, 0.3869], ["Si", 0.1667, 0.3333, 0.3869], ["Si", 0.3333, 0.6667, 0.3869], ["Si", 0.3333, 0.1667, 0.3869], ["Si", 0.5, 0.5, 0.3869], ["Si", 0.6667, 0.8333, 0.3869], ["Si", 0.5, 1.0, 0.3869], ["Si", 0.6667, 0.3333, 0.3869], ["Si", 0.8333, 0.6667, 0.3869], ["Si", 0.8333, 0.1667, 0.3869], ["C", 0.1667, 0.6667, 0.3729], ["C", 0.3333, 0.0, 0.3729], ["C", 0.1667, 0.1667, 0.3729], ["C", 0.3333, 0.5, 0.3729], ["C", 0.5, 0.8333, 0.3729], ["C", 0.5, 0.3333, 0.3729], ["C", 0.6667, 0.6667, 0.3729], ["C", 0.8333, 0.0, 0.3729], ["C", 0.6667, 0.1667, 0.3729], ["C", 0.8333, 0.5, 0.3729], ["C", 0.0, 0.8333, 0.3729], ["C", 0.0, 0.3333, 0.3729], ["H", 0.1667, 0.6667, 0.349], ["H", 0.3333, 0.0, 0.349], ["H", 0.1667, 0.1667, 0.349], ["H", 0.3333, 0.5, 0.349], ["H", 0.5, 0.8333, 0.349], ["H", 0.5, 0.3333, 0.349], ["H", 0.6667, 0.6667, 0.349], ["H", 0.8333, 0.0, 0.349], ["H", 0.6667, 0.1667, 0.349], ["H", 0.8333, 0.5, 0.349], ["H", 0.0, 0.8333, 0.349], ["H", 0.0, 0.3333, 0.349], ["Si", 0.0041, 0.5048, 0.9991], ["Si", 0.1685, 0.8382, 0.0024], ["Si", 0.0015, 0.0085, 0.9999], ["Si", 0.1676, 0.3368, 0.9989], ["Si", 0.3389, 0.6791, 0.0004], ["Si", 0.3317, 0.1677, 0.9992], ["Si", 0.5066, 0.5064, 0.9974], ["Si", 0.6675, 0.8387, 0.9986], ["Si", 0.5064, 0.0083, 0.9995], ["Si", 0.6722, 0.3407, 0.9989], ["Si", 0.8377, 0.6772, 0.9995], ["Si", 0.8413, 0.1716, 0.9989], ["C", 0.1688, 0.6708, 0.0146], ["C", 0.3381, 0.0045, 0.0141], ["C", 0.1698, 0.1727, 0.0146], ["C", 0.3372, 0.5064, 0.0115], ["C", 0.5038, 0.8422, 0.0145], ["C", 0.5021, 0.3364, 0.012], ["C", 0.6696, 0.6717, 0.0135], ["C", 0.8341, 0.004, 0.014], ["C", 0.673, 0.1739, 0.0126], ["C", 0.8359, 0.5069, 0.0129], ["C", 0.0026, 0.8406, 0.0143], ["C", 0.0028, 0.3381, 0.0141], ["Si", 0.1669, 0.6669, 0.0565], ["Si", 0.3345, 0.0007, 0.0563], ["Si", 0.1671, 0.1678, 0.0561], ["Si", 0.334, 0.5009, 0.0551], ["Si", 0.5007, 0.8351, 0.0562], ["Si", 0.5003, 0.3341, 0.0553], ["Si", 0.6671, 0.6675, 0.0556], ["Si", 0.8335, 0.0007, 0.0559], ["Si", 0.668, 0.1678, 0.0557], ["Si", 0.8334, 0.5011, 0.0557], ["Si", 0.9998, 0.8346, 0.0564], ["Si", 0.0004, 0.3337, 0.0559], ["C", 0.1667, 0.5, 0.0701], ["C", 0.3333, 0.8333, 0.0701], ["C", 0.1667, 1.0, 0.0701], ["C", 0.3333, 0.3333, 0.0701], ["C", 0.5, 0.6667, 0.0701], ["C", 0.5, 0.1667, 0.0701], ["C", 0.6667, 0.5, 0.0701], ["C", 0.8333, 0.8333, 0.0701], ["C", 0.6667, 1.0, 0.0701], ["C", 0.8333, 0.3333, 0.0701], ["C", 0.0, 0.6667, 0.0701], ["C", 0.0, 0.1667, 0.0701], ["Si", 0.1667, 0.5, 0.1124], ["Si", 0.3333, 0.8333, 0.1124], ["Si", 0.1667, 1.0, 0.1124], ["Si", 0.3333, 0.3333, 0.1124], ["Si", 0.5, 0.6667, 0.1124], ["Si", 0.5, 0.1667, 0.1124], ["Si", 0.6667, 0.5, 0.1124], ["Si", 0.8333, 0.8333, 0.1124], ["Si", 0.6667, 1.0, 0.1124], ["Si", 0.8333, 0.3333, 0.1124], ["Si", 0.0, 0.6667, 0.1124], ["Si", 0.0, 0.1667, 0.1124], ["C", 0.1667, 0.6667, 0.1265], ["C", 0.3333, 0.0, 0.1265], ["C", 0.1667, 0.1667, 0.1265], ["C", 0.3333, 0.5, 0.1265], ["C", 0.5, 0.8333, 0.1265], ["C", 0.5, 0.3333, 0.1265], ["C", 0.6667, 0.6667, 0.1265], ["C", 0.8333, 0.0, 0.1265], ["C", 0.6667, 0.1667, 0.1265], ["C", 0.8333, 0.5, 0.1265], ["C", 0.0, 0.8333, 0.1265], ["C", 0.0, 0.3333, 0.1265], ["Si", 0.1667, 0.6667, 0.1686], ["Si", 0.3333, 0.0, 0.1686], ["Si", 0.1667, 0.1667, 0.1686], ["Si", 0.3333, 0.5, 0.1686], ["Si", 0.5, 0.8333, 0.1686], ["Si", 0.5, 0.3333, 0.1686], ["Si", 0.6667, 0.6667, 0.1686], ["Si", 0.8333, 0.0, 0.1686], ["Si", 0.6667, 0.1667, 0.1686], ["Si", 0.8333, 0.5, 0.1686], ["Si", 0.0, 0.8333, 0.1686], ["Si", 0.0, 0.3333, 0.1686], ["C", 1.0, 0.5, 0.1826], ["C", 0.1667, 0.8333, 0.1826], ["C", 0.0, 0.0, 0.1826], ["C", 0.1667, 0.3333, 0.1826], ["C", 0.3333, 0.6667, 0.1826], ["C", 0.3333, 0.1667, 0.1826], ["C", 0.5, 0.5, 0.1826], ["C", 0.6667, 0.8333, 0.1826], ["C", 0.5, 1.0, 0.1826], ["C", 0.6667, 0.3333, 0.1826], ["C", 0.8333, 0.6667, 0.1826], ["C", 0.8333, 0.1667, 0.1826], ["Si", 1.0, 0.5, 0.2248], ["Si", 0.1667, 0.8333, 0.2248], ["Si", 0.0, 0.0, 0.2248], ["Si", 0.1667, 0.3333, 0.2248], ["Si", 0.3333, 0.6667, 0.2248], ["Si", 0.3333, 0.1667, 0.2248], ["Si", 0.5, 0.5, 0.2248], ["Si", 0.6667, 0.8333, 0.2248], ["Si", 0.5, 1.0, 0.2248], ["Si", 0.6667, 0.3333, 0.2248], ["Si", 0.8333, 0.6667, 0.2248], ["Si", 0.8333, 0.1667, 0.2248], ["C", 0.1667, 0.6667, 0.2389], ["C", 0.3333, 0.0, 0.2389], ["C", 0.1667, 0.1667, 0.2389], ["C", 0.3333, 0.5, 0.2389], ["C", 0.5, 0.8333, 0.2389], ["C", 0.5, 0.3333, 0.2389], ["C", 0.6667, 0.6667, 0.2389], ["C", 0.8333, 0.0, 0.2389], ["C", 0.6667, 0.1667, 0.2389], ["C", 0.8333, 0.5, 0.2389], ["C", 0.0, 0.8333, 0.2389], ["C", 0.0, 0.3333, 0.2389], ["H", 0.1667, 0.6667, 0.2628], ["H", 0.3333, 0.0, 0.2628], ["H", 0.1667, 0.1667, 0.2628], ["H", 0.3333, 0.5, 0.2628], ["H", 0.5, 0.8333, 0.2628], ["H", 0.5, 0.3333, 0.2628], ["H", 0.6667, 0.6667, 0.2628], ["H", 0.8333, 0.0, 0.2628], ["H", 0.6667, 0.1667, 0.2628], ["H", 0.8333, 0.5, 0.2628], ["H", 0.0, 0.8333, 0.2628], ["H", 0.0, 0.3333, 0.2628], ["N", 0.0201, 0.5232, 0.6502], ["Al", 0.7477, 0.7596, 0.8732], ["N", 0.3035, 0.1466, 0.6512], ["Al", 0.5681, 0.9253, 0.6704], ["O", 0.728, 0.3551, 0.8438], ["O", 0.7083, 0.5092, 0.7005], ["O", 0.7438, 0.7754, 0.7007], ["O", 0.467, 0.284, 0.8473], ["Al", 0.5862, 0.1822, 0.9361], ["O", 0.7049, 0.3359, 0.7579], ["O", 0.1997, 0.0901, 0.8646], ["O", 0.1241, 0.5777, 0.8187], ["Al", 0.5445, 0.1586, 0.8416], ["O", 0.864, 0.1743, 0.962], ["Al", 0.58, 0.7241, 0.7212], ["Al", 0.0954, 0.9204, 0.8451], ["O", 0.1484, 0.3091, 0.6509], ["Si", 0.0083, 0.6681, 0.6629], ["N", 0.4774, 0.801, 0.7029], ["O", 0.1194, 0.7719, 0.8563], ["O", 0.5818, 0.7425, 0.7615], ["N", 0.0582, 0.6731, 0.761], ["O", 0.1549, 0.8209, 0.6478], ["O", 0.7487, 0.7368, 0.913], ["O", 0.1644, 0.5045, 0.9041], ["Al", 0.5525, 0.9154, 0.8664], ["N", 0.2558, 0.7846, 0.9115], ["Al", 0.3175, 0.984, 0.6649], ["O", 0.1479, 0.3166, 0.9625], ["O", 0.1965, 0.4768, 0.6996], ["O", 0.4069, 0.9808, 0.857], ["Al", 0.9814, 0.7534, 0.7933], ["O", 0.6857, 0.3392, 0.961], ["O", 0.3156, 0.1406, 0.9634], ["O", 0.6822, 0.8703, 0.6502], ["N", 0.2557, 0.2467, 0.8103], ["N", 0.4665, 0.9775, 0.6471], ["Al", 0.7046, 0.1811, 0.7776], ["Al", 0.103, 0.3458, 0.8852], ["N", 0.3535, 0.8043, 0.7951], ["Al", 0.5114, 0.8551, 0.9416], ["O", 0.0062, 0.697, 0.6983], ["O", 0.7079, 0.9804, 0.8011], ["Al", 0.2869, 0.407, 0.7272], ["Si", 0.293, 0.2503, 0.8472], ["Al", 0.385, 0.9699, 0.8979], ["O", 0.8306, 0.1766, 0.6465], ["Al", 0.6284, 0.455, 0.836], ["O", 0.2514, 0.3548, 0.865], ["Al", 0.0175, 0.2791, 0.7743], ["Al", 0.3609, 0.6214, 0.6857], ["N", 0.7494, 0.5993, 0.7521], ["Al", 0.0558, 0.4005, 0.6734], ["O", 0.8707, 0.5616, 0.8063], ["Al", 0.6747, 0.6608, 0.7807], ["O", 0.5474, 0.5108, 0.8035], ["O", 0.5222, 0.0202, 0.9614], ["Al", 0.1906, 0.6194, 0.7804], ["Al", 0.1577, 0.9938, 0.948], ["O", 0.162, 0.8384, 0.9649], ["O", 0.5438, 0.9522, 0.9057], ["Al", 0.3615, 0.4047, 0.787], ["O", 0.3383, 0.715, 0.964], ["Al", 0.8359, 0.6856, 0.7156], ["Al", 0.0829, 0.7405, 0.8949], ["Al", 0.1706, 0.6826, 0.9472], ["O", 0.3792, 0.7326, 0.8604], ["Al", 0.3301, 0.1366, 0.7208], ["O", 0.8692, 0.6737, 0.6481], ["O", 0.5501, 0.0047, 0.7561], ["Al", 0.5973, 0.6706, 0.94], ["Al", 0.1363, 0.8328, 0.7304], ["N", 0.2091, 0.4476, 0.7666], ["Al", 0.3223, 0.6585, 0.8968], ["O", 0.9933, 0.8766, 0.7301], ["O", 0.5231, 0.5134, 0.9612], ["N", 0.0134, 0.5177, 0.9616], ["N", 0.1405, 0.9215, 0.8064], ["Si", 0.0081, 0.1719, 0.9468], ["Al", 0.0294, 0.0567, 0.7289], ["N", 0.0042, 0.0126, 0.6529], ["O", 0.9643, 0.3589, 0.8612], ["Al", 0.9341, 0.4439, 0.8274], ["O", 0.476, 0.6908, 0.9165], ["O", 0.8969, 0.3145, 0.7982], ["Al", 0.177, 0.0889, 0.786], ["O", 0.8918, 0.0517, 0.7059], ["N", 0.6462, 0.8317, 0.9616], ["N", 0.9236, 0.9159, 0.8565], ["O", 0.6715, 0.107, 0.8576], ["O", 0.8295, 0.7985, 0.7995], ["Al", 0.8538, 0.5139, 0.7667], ["Al", 0.481, 0.9671, 0.7187], ["Al", 0.7955, 0.913, 0.8254], ["O", 0.898, 0.3207, 0.6948], ["O", 0.5034, 0.4841, 0.6505], ["N", 0.6446, 0.0862, 0.6962], ["O", 0.7547, 0.2856, 0.9127], ["Al", 0.8382, 0.925, 0.6754], ["O", 0.4421, 0.1375, 0.9123], ["Al", 0.5449, 0.8703, 0.7817], ["O", 0.6581, 0.8401, 0.8542], ["Al", 0.5758, 0.3991, 0.6739], ["Si", 0.1634, 0.1624, 0.6669], ["N", 0.0181, 0.1761, 0.9083], ["Al", 0.8157, 0.1589, 0.7156], ["Al", 0.2607, 0.75, 0.8354], ["N", 0.0507, 0.8928, 0.9127], ["O", 0.4949, 0.276, 0.7066], ["O", 0.8426, 0.6943, 0.9624], ["N", 0.6611, 0.3282, 0.6496], ["Al", 0.8583, 0.4443, 0.9368], ["O", 0.8506, 0.191, 0.7527], ["N", 0.9165, 0.605, 0.9124], ["Al", 0.3567, 0.9828, 0.7865], ["O", 0.5336, 0.1256, 0.8025], ["O", 0.4503, 0.5472, 0.7087], ["Al", 0.6045, 0.4115, 0.7351], ["O", 0.4176, 0.3769, 0.7511], ["Al", 0.7863, 0.2729, 0.8748], ["Al", 0.7373, 0.2392, 0.6698], ["Si", 0.893, 0.7369, 0.9276], ["N", 0.0109, 0.0233, 0.9618], ["O", 0.0504, 0.1269, 0.7659], ["N", 0.2798, 0.0489, 0.7575], ["N", 0.3049, 0.9553, 0.7056], ["O", 0.3439, 0.6558, 0.6487], ["N", 0.1918, 0.1925, 0.7061], ["Al", 0.0318, 0.0323, 0.8896], ["O", 0.6958, 0.5966, 0.8587]]}, "structure_after_r2scan": {"lattice_angstrom": [[9.228, 5.328, 0.0], [-9.228, 5.328, 0.0], [0.0, 0.0, 44.795]], "sites_fractional": [["Si", 0.0006, 0.499, 0.6117], ["Si", 0.1633, 0.8278, 0.6095], ["Si", 0.9971, 0.996, 0.6135], ["Si", 0.163, 0.3257, 0.6116], ["Si", 0.3352, 0.6622, 0.6124], ["Si", 0.3276, 0.1613, 0.6126], ["Si", 0.498, 0.4912, 0.6142], ["Si", 0.6667, 0.8353, 0.6116], ["Si", 0.4921, 0.9935, 0.6107], ["Si", 0.6616, 0.3261, 0.6129], ["Si", 0.8344, 0.6615, 0.6114], ["Si", 0.8332, 0.1685, 0.6111], ["C", 0.1688, 0.6643, 0.5976], ["C", 0.3277, 0.997, 0.597], ["C", 0.1625, 0.1617, 0.5979], ["C", 0.3318, 0.4938, 0.5993], ["C", 0.4994, 0.8288, 0.5974], ["C", 0.4963, 0.3279, 0.5981], ["C", 0.6657, 0.6644, 0.6004], ["C", 0.8336, 0.9997, 0.5984], ["C", 0.6639, 0.1616, 0.5976], ["C", 0.8314, 0.4952, 0.5977], ["C", 0.9976, 0.831, 0.5977], ["C", 0.0013, 0.333, 0.5978], ["Si", 0.1674, 0.6663, 0.5554], ["Si", 0.3323, 1.0, 0.5552], ["Si", 0.1659, 0.1657, 0.5557], ["Si", 0.333, 0.4984, 0.5562], ["Si", 0.5001, 0.8325, 0.5555], ["Si", 0.499, 0.3321, 0.5561], ["Si", 0.6662, 0.6659, 0.5564], ["Si", 0.8335, 1.0, 0.5558], ["Si", 0.6661, 0.1659, 0.5557], ["Si", 0.8328, 0.4988, 0.5558], ["Si", 0.9996, 0.8335, 0.5554], ["Si", 0.0005, 0.3338, 0.5555], ["C", 0.1667, 0.5, 0.5416], ["C", 0.3333, 0.8333, 0.5416], ["C", 0.1667, 1.0, 0.5416], ["C", 0.3333, 0.3333, 0.5416], ["C", 0.5, 0.6667, 0.5416], ["C", 0.5, 0.1667, 0.5416], ["C", 0.6667, 0.5, 0.5416], ["C", 0.8333, 0.8333, 0.5416], ["C", 0.6667, 1.0, 0.5416], ["C", 0.8333, 0.3333, 0.5416], ["C", 0.0, 0.6667, 0.5416], ["C", 0.0, 0.1667, 0.5416], ["Si", 0.1667, 0.5, 0.4994], ["Si", 0.3333, 0.8333, 0.4994], ["Si", 0.1667, 1.0, 0.4994], ["Si", 0.3333, 0.3333, 0.4994], ["Si", 0.5, 0.6667, 0.4994], ["Si", 0.5, 0.1667, 0.4994], ["Si", 0.6667, 0.5, 0.4994], ["Si", 0.8333, 0.8333, 0.4994], ["Si", 0.6667, 1.0, 0.4994], ["Si", 0.8333, 0.3333, 0.4994], ["Si", 0.0, 0.6667, 0.4994], ["Si", 0.0, 0.1667, 0.4994], ["C", 0.1667, 0.6667, 0.4853], ["C", 0.3333, 0.0, 0.4853], ["C", 0.1667, 0.1667, 0.4853], ["C", 0.3333, 0.5, 0.4853], ["C", 0.5, 0.8333, 0.4853], ["C", 0.5, 0.3333, 0.4853], ["C", 0.6667, 0.6667, 0.4853], ["C", 0.8333, 0.0, 0.4853], ["C", 0.6667, 0.1667, 0.4853], ["C", 0.8333, 0.5, 0.4853], ["C", 0.0, 0.8333, 0.4853], ["C", 0.0, 0.3333, 0.4853], ["Si", 0.1667, 0.6667, 0.4431], ["Si", 0.3333, 0.0, 0.4431], ["Si", 0.1667, 0.1667, 0.4431], ["Si", 0.3333, 0.5, 0.4431], ["Si", 0.5, 0.8333, 0.4431], ["Si", 0.5, 0.3333, 0.4431], ["Si", 0.6667, 0.6667, 0.4431], ["Si", 0.8333, 0.0, 0.4431], ["Si", 0.6667, 0.1667, 0.4431], ["Si", 0.8333, 0.5, 0.4431], ["Si", 0.0, 0.8333, 0.4431], ["Si", 0.0, 0.3333, 0.4431], ["C", 1.0, 0.5, 0.4292], ["C", 0.1667, 0.8333, 0.4292], ["C", 0.0, 0.0, 0.4292], ["C", 0.1667, 0.3333, 0.4292], ["C", 0.3333, 0.6667, 0.4292], ["C", 0.3333, 0.1667, 0.4292], ["C", 0.5, 0.5, 0.4292], ["C", 0.6667, 0.8333, 0.4292], ["C", 0.5, 1.0, 0.4292], ["C", 0.6667, 0.3333, 0.4292], ["C", 0.8333, 0.6667, 0.4292], ["C", 0.8333, 0.1667, 0.4292], ["Si", 1.0, 0.5, 0.3869], ["Si", 0.1667, 0.8333, 0.3869], ["Si", 0.0, 0.0, 0.3869], ["Si", 0.1667, 0.3333, 0.3869], ["Si", 0.3333, 0.6667, 0.3869], ["Si", 0.3333, 0.1667, 0.3869], ["Si", 0.5, 0.5, 0.3869], ["Si", 0.6667, 0.8333, 0.3869], ["Si", 0.5, 1.0, 0.3869], ["Si", 0.6667, 0.3333, 0.3869], ["Si", 0.8333, 0.6667, 0.3869], ["Si", 0.8333, 0.1667, 0.3869], ["C", 0.1667, 0.6667, 0.3729], ["C", 0.3333, 0.0, 0.3729], ["C", 0.1667, 0.1667, 0.3729], ["C", 0.3333, 0.5, 0.3729], ["C", 0.5, 0.8333, 0.3729], ["C", 0.5, 0.3333, 0.3729], ["C", 0.6667, 0.6667, 0.3729], ["C", 0.8333, 0.0, 0.3729], ["C", 0.6667, 0.1667, 0.3729], ["C", 0.8333, 0.5, 0.3729], ["C", 0.0, 0.8333, 0.3729], ["C", 0.0, 0.3333, 0.3729], ["H", 0.1667, 0.6667, 0.349], ["H", 0.3333, 0.0, 0.349], ["H", 0.1667, 0.1667, 0.349], ["H", 0.3333, 0.5, 0.349], ["H", 0.5, 0.8333, 0.349], ["H", 0.5, 0.3333, 0.349], ["H", 0.6667, 0.6667, 0.349], ["H", 0.8333, 0.0, 0.349], ["H", 0.6667, 0.1667, 0.349], ["H", 0.8333, 0.5, 0.349], ["H", 0.0, 0.8333, 0.349], ["H", 0.0, 0.3333, 0.349], ["Si", 0.0011, 0.5009, 0.9994], ["Si", 0.1664, 0.8357, 0.003], ["Si", 0.9994, 0.0055, 0.0004], ["Si", 0.1652, 0.3335, 0.9991], ["Si", 0.3363, 0.6756, 0.001], ["Si", 0.3293, 0.1643, 0.9994], ["Si", 0.5039, 0.5023, 0.998], ["Si", 0.6642, 0.8343, 0.9986], ["Si", 0.5038, 0.0048, 0.9999], ["Si", 0.6694, 0.3367, 0.9993], ["Si", 0.835, 0.6733, 0.0001], ["Si", 0.8389, 0.1684, 0.9994], ["C", 0.1664, 0.668, 0.0148], ["C", 0.3361, 0.0019, 0.0143], ["C", 0.1683, 0.1704, 0.0147], ["C", 0.3349, 0.5036, 0.0115], ["C", 0.5018, 0.8391, 0.0147], ["C", 0.4998, 0.3329, 0.0121], ["C", 0.6674, 0.6686, 0.0137], ["C", 0.8314, 0.0005, 0.014], ["C", 0.6708, 0.1707, 0.0128], ["C", 0.8336, 0.5036, 0.0131], ["C", 0.0004, 0.8377, 0.0145], ["C", 0.001, 0.3353, 0.0142], ["Si", 0.1664, 0.6664, 0.0565], ["Si", 0.3342, 0.0003, 0.0563], ["Si", 0.1669, 0.1675, 0.0562], ["Si", 0.3335, 0.5003, 0.0552], ["Si", 0.5004, 0.8347, 0.0563], ["Si", 0.4998, 0.3332, 0.0553], ["Si", 0.6668, 0.667, 0.0557], ["Si", 0.8329, 0.9999, 0.0559], ["Si", 0.6677, 0.1672, 0.0557], ["Si", 0.8328, 0.5003, 0.0557], ["Si", 0.9994, 0.8342, 0.0565], ["Si", 0.0001, 0.3333, 0.056], ["C", 0.1667, 0.5, 0.0701], ["C", 0.3333, 0.8333, 0.0701], ["C", 0.1667, 1.0, 0.0701], ["C", 0.3333, 0.3333, 0.0701], ["C", 0.5, 0.6667, 0.0701], ["C", 0.5, 0.1667, 0.0701], ["C", 0.6667, 0.5, 0.0701], ["C", 0.8333, 0.8333, 0.0701], ["C", 0.6667, 1.0, 0.0701], ["C", 0.8333, 0.3333, 0.0701], ["C", 0.0, 0.6667, 0.0701], ["C", 0.0, 0.1667, 0.0701], ["Si", 0.1667, 0.5, 0.1124], ["Si", 0.3333, 0.8333, 0.1124], ["Si", 0.1667, 1.0, 0.1124], ["Si", 0.3333, 0.3333, 0.1124], ["Si", 0.5, 0.6667, 0.1124], ["Si", 0.5, 0.1667, 0.1124], ["Si", 0.6667, 0.5, 0.1124], ["Si", 0.8333, 0.8333, 0.1124], ["Si", 0.6667, 1.0, 0.1124], ["Si", 0.8333, 0.3333, 0.1124], ["Si", 0.0, 0.6667, 0.1124], ["Si", 0.0, 0.1667, 0.1124], ["C", 0.1667, 0.6667, 0.1265], ["C", 0.3333, 0.0, 0.1265], ["C", 0.1667, 0.1667, 0.1265], ["C", 0.3333, 0.5, 0.1265], ["C", 0.5, 0.8333, 0.1265], ["C", 0.5, 0.3333, 0.1265], ["C", 0.6667, 0.6667, 0.1265], ["C", 0.8333, 0.0, 0.1265], ["C", 0.6667, 0.1667, 0.1265], ["C", 0.8333, 0.5, 0.1265], ["C", 0.0, 0.8333, 0.1265], ["C", 0.0, 0.3333, 0.1265], ["Si", 0.1667, 0.6667, 0.1686], ["Si", 0.3333, 0.0, 0.1686], ["Si", 0.1667, 0.1667, 0.1686], ["Si", 0.3333, 0.5, 0.1686], ["Si", 0.5, 0.8333, 0.1686], ["Si", 0.5, 0.3333, 0.1686], ["Si", 0.6667, 0.6667, 0.1686], ["Si", 0.8333, 0.0, 0.1686], ["Si", 0.6667, 0.1667, 0.1686], ["Si", 0.8333, 0.5, 0.1686], ["Si", 0.0, 0.8333, 0.1686], ["Si", 0.0, 0.3333, 0.1686], ["C", 1.0, 0.5, 0.1826], ["C", 0.1667, 0.8333, 0.1826], ["C", 0.0, 0.0, 0.1826], ["C", 0.1667, 0.3333, 0.1826], ["C", 0.3333, 0.6667, 0.1826], ["C", 0.3333, 0.1667, 0.1826], ["C", 0.5, 0.5, 0.1826], ["C", 0.6667, 0.8333, 0.1826], ["C", 0.5, 1.0, 0.1826], ["C", 0.6667, 0.3333, 0.1826], ["C", 0.8333, 0.6667, 0.1826], ["C", 0.8333, 0.1667, 0.1826], ["Si", 1.0, 0.5, 0.2248], ["Si", 0.1667, 0.8333, 0.2248], ["Si", 0.0, 0.0, 0.2248], ["Si", 0.1667, 0.3333, 0.2248], ["Si", 0.3333, 0.6667, 0.2248], ["Si", 0.3333, 0.1667, 0.2248], ["Si", 0.5, 0.5, 0.2248], ["Si", 0.6667, 0.8333, 0.2248], ["Si", 0.5, 1.0, 0.2248], ["Si", 0.6667, 0.3333, 0.2248], ["Si", 0.8333, 0.6667, 0.2248], ["Si", 0.8333, 0.1667, 0.2248], ["C", 0.1667, 0.6667, 0.2389], ["C", 0.3333, 0.0, 0.2389], ["C", 0.1667, 0.1667, 0.2389], ["C", 0.3333, 0.5, 0.2389], ["C", 0.5, 0.8333, 0.2389], ["C", 0.5, 0.3333, 0.2389], ["C", 0.6667, 0.6667, 0.2389], ["C", 0.8333, 0.0, 0.2389], ["C", 0.6667, 0.1667, 0.2389], ["C", 0.8333, 0.5, 0.2389], ["C", 0.0, 0.8333, 0.2389], ["C", 0.0, 0.3333, 0.2389], ["H", 0.1667, 0.6667, 0.2628], ["H", 0.3333, 0.0, 0.2628], ["H", 0.1667, 0.1667, 0.2628], ["H", 0.3333, 0.5, 0.2628], ["H", 0.5, 0.8333, 0.2628], ["H", 0.5, 0.3333, 0.2628], ["H", 0.6667, 0.6667, 0.2628], ["H", 0.8333, 0.0, 0.2628], ["H", 0.6667, 0.1667, 0.2628], ["H", 0.8333, 0.5, 0.2628], ["H", 0.0, 0.8333, 0.2628], ["H", 0.0, 0.3333, 0.2628], ["N", 0.0154, 0.5156, 0.6505], ["Al", 0.7285, 0.738, 0.8739], ["N", 0.296, 0.1371, 0.6512], ["Al", 0.5379, 0.8871, 0.6695], ["O", 0.7115, 0.336, 0.8443], ["O", 0.6918, 0.4986, 0.7007], ["O", 0.7289, 0.7638, 0.7012], ["O", 0.4493, 0.2615, 0.847], ["Al", 0.5789, 0.1746, 0.9366], ["O", 0.6966, 0.3177, 0.7574], ["O", 0.1802, 0.0694, 0.8642], ["O", 0.1121, 0.5615, 0.8186], ["Al", 0.5331, 0.1415, 0.8416], ["O", 0.861, 0.17, 0.9624], ["Al", 0.5585, 0.6994, 0.7202], ["Al", 0.0709, 0.8986, 0.8451], ["O", 0.1435, 0.2977, 0.6503], ["Si", 0.0009, 0.6582, 0.663], ["N", 0.4492, 0.7719, 0.7033], ["O", 0.1049, 0.7563, 0.8566], ["O", 0.5626, 0.7162, 0.7608], ["N", 0.0457, 0.6543, 0.7608], ["O", 0.1478, 0.8124, 0.6482], ["O", 0.7365, 0.7214, 0.9135], ["O", 0.151, 0.4896, 0.9027], ["Al", 0.5376, 0.8973, 0.8664], ["N", 0.2441, 0.7718, 0.912], ["Al", 0.3094, 0.9756, 0.6649], ["O", 0.1437, 0.3115, 0.9626], ["O", 0.1688, 0.4463, 0.6981], ["O", 0.3946, 0.9661, 0.8568], ["Al", 0.9548, 0.7287, 0.7934], ["O", 0.6814, 0.3315, 0.9613], ["O", 0.3114, 0.1339, 0.9635], ["O", 0.6746, 0.8623, 0.6499], ["N", 0.2392, 0.2227, 0.8096], ["N", 0.4603, 0.9709, 0.6474], ["Al", 0.7035, 0.1712, 0.7794], ["Al", 0.0922, 0.3306, 0.8845], ["N", 0.3419, 0.7867, 0.7952], ["Al", 0.5032, 0.8457, 0.942], ["O", 0.993, 0.6823, 0.6984], ["O", 0.6924, 0.9575, 0.801], ["Al", 0.2664, 0.3826, 0.7264], ["Si", 0.2752, 0.2277, 0.8464], ["Al", 0.3743, 0.9571, 0.898], ["O", 0.8472, 0.1954, 0.6477], ["Al", 0.6088, 0.4333, 0.8365], ["O", 0.2371, 0.3357, 0.8637], ["Al", 0.0068, 0.2582, 0.7743], ["Al", 0.3338, 0.593, 0.6851], ["N", 0.7411, 0.5829, 0.7525], ["Al", 0.0185, 0.3677, 0.672], ["O", 0.8563, 0.5368, 0.8057], ["Al", 0.6545, 0.6344, 0.7806], ["O", 0.5282, 0.4858, 0.8033], ["O", 0.5187, 0.0142, 0.9616], ["Al", 0.1776, 0.603, 0.7804], ["Al", 0.1519, 0.9878, 0.9481], ["O", 0.1581, 0.8349, 0.9655], ["O", 0.5305, 0.9356, 0.9055], ["Al", 0.3438, 0.3799, 0.7862], ["O", 0.3335, 0.7117, 0.9645], ["Al", 0.8239, 0.673, 0.7155], ["Al", 0.071, 0.7262, 0.8952], ["Al", 0.1653, 0.6804, 0.9486], ["O", 0.363, 0.7181, 0.8606], ["Al", 0.3219, 0.123, 0.7216], ["O", 0.8636, 0.6664, 0.6481], ["O", 0.5229, 0.9774, 0.756], ["Al", 0.5863, 0.6594, 0.9403], ["Al", 0.1256, 0.8189, 0.7316], ["N", 0.1956, 0.4267, 0.7662], ["Al", 0.3091, 0.6444, 0.8971], ["O", 0.9804, 0.8608, 0.73], ["O", 0.5185, 0.5047, 0.9618], ["N", 0.0095, 0.5132, 0.9617], ["N", 0.1018, 0.8952, 0.8065], ["Si", 0.0039, 0.1663, 0.9472], ["Al", 0.0186, 0.0411, 0.7284], ["N", 0.9955, 0.0028, 0.6531], ["O", 0.9502, 0.3405, 0.8607], ["Al", 0.9239, 0.4273, 0.8273], ["O", 0.4624, 0.6758, 0.9169], ["O", 0.887, 0.2941, 0.7986], ["Al", 0.161, 0.0616, 0.7862], ["O", 0.8857, 0.0432, 0.7054], ["N", 0.6379, 0.8215, 0.9617], ["N", 0.9028, 0.8962, 0.8579], ["O", 0.6593, 0.0889, 0.8579], ["O", 0.8006, 0.7674, 0.801], ["Al", 0.8461, 0.4959, 0.7657], ["Al", 0.4633, 0.9428, 0.7178], ["Al", 0.7766, 0.8887, 0.826], ["O", 0.87, 0.3046, 0.697], ["O", 0.4972, 0.4748, 0.6504], ["N", 0.6301, 0.053, 0.6957], ["O", 0.7464, 0.2729, 0.9129], ["Al", 0.8269, 0.914, 0.6755], ["O", 0.4357, 0.1259, 0.9122], ["Al", 0.5316, 0.8451, 0.7815], ["O", 0.6383, 0.8172, 0.8544], ["Al", 0.5647, 0.3858, 0.6738], ["Si", 0.1554, 0.1515, 0.6666], ["N", 0.0106, 0.165, 0.9086], ["Al", 0.7986, 0.1391, 0.7162], ["Al", 0.2463, 0.7369, 0.8351], ["N", 0.0398, 0.8801, 0.9135], ["O", 0.4887, 0.2569, 0.7065], ["O", 0.8384, 0.6895, 0.9631], ["N", 0.6507, 0.3139, 0.6503], ["Al", 0.8537, 0.4335, 0.9369], ["O", 0.8342, 0.1644, 0.7536], ["N", 0.9044, 0.5924, 0.9127], ["Al", 0.3746, 0.9731, 0.7817], ["O", 0.5339, 0.114, 0.8021], ["O", 0.4276, 0.5228, 0.7079], ["Al", 0.5956, 0.3947, 0.7348], ["O", 0.4044, 0.3535, 0.7504], ["Al", 0.7734, 0.2555, 0.875], ["Al", 0.7138, 0.213, 0.6705], ["Si", 0.8825, 0.7246, 0.9281], ["N", 0.0077, 0.0193, 0.9622], ["O", 0.0411, 0.1098, 0.7651], ["N", 0.2672, 0.0251, 0.7578], ["N", 0.2924, 0.9406, 0.7054], ["O", 0.3529, 0.6608, 0.6488], ["N", 0.1833, 0.1774, 0.706], ["Al", 0.0156, 0.0153, 0.8902], ["O", 0.6738, 0.5743, 0.8592]]}, "definitions": "The barrier for holes is the channel's valence edge less the insulator's, and that for electrons is the insulator's conduction edge less the channel's. By our own rule, the glass's valence edge passes over one filled level for every 20 anions, which in oxides usually puts it 0.2 to 0.7 eV under the highest, and with nitrogen can put it further. Its conduction edge passes over up to as many empty levels that are spread over fewer than ten atoms.", "run_times": ["r²SCAN and HSE06 on the channel's crystal (8 atoms): 8 s on 16 vCPUs (Intel Xeon).", "melt, quench and vibrations of the glass with PET-MAD, 6 runs (129 atoms): 1,399 to 3,285 s each on 4 vCPUs (AMD EPYC, Intel Xeon).", "r²SCAN relaxation of the glass in the DFT code, 6 runs (129 atoms): 130 to 382 s each on 16 vCPUs (Intel Xeon).", "levels of the glass in the DFT code, once with HSE06 and twice with dielectric-dependent PBE0, 6 runs (129 atoms): 133 to 316 s each on 16 vCPUs (AMD EPYC, Intel Xeon).", "melt and quench of the insulator on the channel with PET-MAD, 10 runs (298 atoms): 818 to 1,655 s each on 16 vCPUs (AMD EPYC, Intel Xeon).", "r²SCAN relaxation of the stack in the DFT code, 10 runs (394 atoms): 141 to 521 s each on 16 vCPUs (AMD EPYC, Intel Xeon)."]}